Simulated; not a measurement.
{"formula": "Cu2GeSiTe4", "space_group": "Fmm2", "property": "electric field gradients and quadrupole couplings", "method": {"name": "r²SCAN+rVV10", "program": "dft", "known_error": "In our tests on 74 crystals, 83 quadrupole couplings of various elements lay typically 10% from the measured ones, and within 25% four times in five, though small ones can be far off."}, "notes": ["The gradients are for atoms at rest. Vzz is the tensor's principal value of largest size. A coupling is the size of eQVzz/h, for the isotope's tabulated quadrupole moment Q (Stone, IAEA, INDC(NDS)-0833, 2021). A site's number counts its element's sites in the structure's order.", "Spin–orbit coupling is left out, which can move the gradients at and beside Te. In our tests it moved some heavy elements' by next to nothing, and Bi's in Bi₂Se₃ by over half.", "The remaining notes are on the crystal's structure and ground state.", "r²SCAN+rVV10 puts Cu's and Ag's filled d levels too high, so such a compound's gap is typically 0.6 to 1.1 eV too narrow, and can close."], "caution": "Some of these results are doubtful; see the notes after them.", "values": {"sites": {"Cu": {"Vzz_1e21_V_per_m2": -1.76, "asymmetry": 1.0, "isotope": "63Cu", "quadrupole_coupling_size_MHz": 9.34, "highest_NQR_line_MHz": 5.39}, "Ge": {"Vzz_1e21_V_per_m2": 1.53, "asymmetry": 0.46, "isotope": "73Ge", "quadrupole_coupling_size_MHz": 7.25, "highest_NQR_line_MHz": 1.19}, "Si": {"Vzz_1e21_V_per_m2": 0.99, "asymmetry": 0.03}, "Te1": {"Vzz_1e21_V_per_m2": 43.8, "asymmetry": 0.28}, "Te2": {"Vzz_1e21_V_per_m2": 28.6, "asymmetry": 0.97}}}, "structure": {"cell": {"a": 8.264, "b": 9.548, "c": 10.984}, "sites": [["Cu", "8b", 0.25, 0.25, 0], ["Ge", "4a", 0, 0, 0.2294], ["Si", "4a", 0, 0, 0.7512], ["Te", "8c", 0, 0.2252, 0.6347], ["Te", "8d", 0.2429, 0, 0.8972]], "relaxed_in": "r²SCAN+rVV10", "starting_structure": "a calculated one from the Alexandria database"}, "ground_state": {"method": "r²SCAN+rVV10", "program": "dft", "energy_above_hull_meV_per_atom": 107, "magnetic_order": "none"}, "notes_on_the_results": {"notes": ["By Löwdin's projections, Cu's d orbitals hold 9.84 electrons, and dxy + dx²−y² − (dxz + dyz)/2 − dz² is 0.00, with z along the axis of Vzz. These counts move charge from anions to cations, so they compare only between sites with like neighbours, and to about 0.03 electron. A positive imbalance makes Vzz more positive, but uneven p orbitals, which aren't counted, often outweigh it.", "At Ge, Si, Te1 and Te2, a coarser mesh of k-points may change the gradient by up to a quarter, or by 0.04 × 10²¹ V/m² where it is small.", "Where the asymmetry is near 1, Vzz's sign and axis say little."]}, "run_times": {"this_property": ["r²SCAN+rVV10 single point with electric field gradients, 2 runs (8 atoms): 29 s (13×13×13 k-mesh) and 43 s (10×10×10 k-mesh) on 16 vCPUs.", "r²SCAN+rVV10 single point (8 atoms, 432 k-points): 21 s on 16 vCPUs (AMD EPYC).", "Together these used 25 vCPU-minutes."]}}